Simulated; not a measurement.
{"formula": "La4Sb3Se", "space_group": "P2/c", "property": "electric field gradients and quadrupole couplings", "method": {"name": "r²SCAN+rVV10", "program": "dft", "known_error": "In our tests on 74 crystals, 83 quadrupole couplings of various elements lay typically 10% from the measured ones, and within 25% four times in five, though small ones can be far off."}, "notes": ["The gradients are for atoms at rest. Vzz is the tensor's principal value of largest size. A coupling is the size of eQVzz/h, for the isotope's tabulated quadrupole moment Q (Stone, IAEA, INDC(NDS)-0833, 2021). A site's number counts its element's sites in the structure's order.", "Spin–orbit coupling is left out, which can move the gradients at and beside Sb. In our tests it moved some heavy elements' by next to nothing, and Bi's in Bi₂Se₃ by over half."], "caution": "Some of these results are doubtful; see the notes after them.", "values": {"sites": {"La1": {"Vzz_1e21_V_per_m2": 5.06, "asymmetry": 0.23, "isotope": "139La", "quadrupole_coupling_size_MHz": 25.2, "highest_NQR_line_MHz": 5.38}, "La2": {"Vzz_1e21_V_per_m2": -4.95, "asymmetry": 0.23, "isotope": "139La", "quadrupole_coupling_size_MHz": 24.7, "highest_NQR_line_MHz": 5.25}, "Sb1": {"Vzz_1e21_V_per_m2": -0.69, "asymmetry": 1.0, "isotope": "121Sb", "quadrupole_coupling_size_MHz": 9.02, "highest_NQR_line_MHz": 2.39}, "Sb2": {"Vzz_1e21_V_per_m2": 1.31, "asymmetry": 0.47, "Vzz_axis": "at 53° to its shortest bond (to La)", "isotope": "121Sb", "quadrupole_coupling_size_MHz": 17.1, "highest_NQR_line_MHz": 4.94}, "Sb3": {"Vzz_1e21_V_per_m2": -1.2, "asymmetry": 0.43, "Vzz_axis": "at 52° to its shortest bond (to La)", "isotope": "121Sb", "quadrupole_coupling_size_MHz": 15.7, "highest_NQR_line_MHz": 4.57}, "Se": {"Vzz_1e21_V_per_m2": 0.86, "asymmetry": 0.85}}}, "structure": {"cell": {"a": 7.86, "b": 9.09, "c": 7.871, "beta": 109.43}, "sites": [["La", "4g", 0.2517, 0.1276, 0.003], ["La", "4g", 0.2547, 0.3777, 0.4992], ["Sb", "2e", 0, 0.1264, 0.25], ["Sb", "2e", 0, 0.6238, 0.25], ["Sb", "2f", 0.5, 0.8733, 0.25], ["Se", "2f", 0.5, 0.377, 0.25]], "relaxed_in": "r²SCAN+rVV10", "starting_structure": "a calculated one from the Alexandria database"}, "ground_state": {"method": "r²SCAN+rVV10", "program": "dft", "energy_above_hull_meV_per_atom": 2, "magnetic_order": "none"}, "notes_on_the_results": {"notes": ["By Löwdin's projections, Sb1's p orbital along the axis of Vzz holds 1.29 electrons, and the two across it 1.30 each on average; Sb2's p orbital along the axis of Vzz holds 1.30 electrons, and the two across it 1.30 each on average; Sb3's p orbital along the axis of Vzz holds 1.30 electrons, and the two across it 1.30 each on average. These counts move charge from anions to cations, so they compare only between sites with like neighbours, and to about 0.03 electron. In our tests an imbalance of under 0.2 electron followed the gradient poorly.", "At La1, La2 and Se, a coarser mesh of k-points may change the gradient by up to a quarter, or by 0.04 × 10²¹ V/m² where it is small.", "Where the asymmetry is near 1, Vzz's sign and axis say little."]}, "run_times": {"this_property": ["r²SCAN+rVV10 single point with electric field gradients, 2 runs (16 atoms): 40 s (192 k-points) and 45 s (384 k-points) on 16 vCPUs (AMD EPYC).", "r²SCAN+rVV10 single point (16 atoms, 192 k-points): 58 s on 16 vCPUs (AMD EPYC).", "Together these used 38 vCPU-minutes."]}}